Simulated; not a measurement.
{"formula": "BaGa2As2O7", "space_group": "R32", "property": "elastic stiffness", "method": {"name": "r²SCAN, from the stresses under strains of about 1% with the atoms relaxed, at 0 K", "program": "dft", "known_error": "In our tests of r²SCAN on semiconductors and insulators without moments, the bulk modulus was typically 6% from the measured one (167 crystals), and the shear modulus 4%, mostly too high (57)."}, "notes": ["The constants are the independent ones, in Voigt's notation, with x along a and y in the plane of a and b.", "The first three moduli are a polycrystal's, as Hill's means of Reuss's and Voigt's bounds, and they give the sound speeds and the Debye temperature. The hydrostatic bulk modulus is a single crystal's, in the limit of zero pressure. The minimum conductivity is Cahill's estimate of what vibrations alone would carry in the same solid fully disordered, at high temperature, and isn't the crystal's.", "An elastically stable crystal can still have unstable vibrations.", "The remaining notes are on the crystal's structure and ground state.", "The gap in r²SCAN is typically 20 to 30% too narrow, by our tests."], "caution": "Some of these results are doubtful; see the notes after them.", "structure": {"cell": {"a": 5.357, "c": 25.048}, "sites": [["Ba", "3a", 0, 0, 0], ["Ga", "6c", 0, 0, 0.4296], ["As", "6c", 0, 0, 0.2302], ["O", "3b", 0, 0, 0.5], ["O", "18f", 0.019, 0.5953, 0.9336]], "relaxed_in": "r²SCAN", "starting_structure": "a calculated one, made by putting other elements into a structure from the Materials Project or the Crystallography Open Database and relaxing it with the learned potential PET-OMat"}, "values": {"bulk_modulus_GPa": 66.0, "shear_modulus_GPa": 20.1, "young_modulus_GPa": 54.6, "poisson_ratio": 0.36, "elastically_stable": true, "elastic_constants_GPa": {"C11": 124, "C12": 64.2, "C13": 38.9, "C33": 83.5, "C44": 11.5, "C14": 5.6}, "density_g_per_cm3": 4.31, "hydrostatic_bulk_modulus_GPa": 63.6, "bulk_modulus_bounds_GPa": [63.6, 68.5], "shear_modulus_bounds_GPa": [16.8, 23.3], "universal_anisotropy_index": 2.0, "bulk_over_shear_modulus": 3.29, "young_moduli_along_x_y_z_GPa": [80.4, 80.4, 67.4], "linear_compressibilities_along_x_y_z_per_TPa": [3.51, 3.51, 8.71], "longitudinal_sound_speed_km_per_s": 4.64, "transverse_sound_speed_km_per_s": 2.16, "mean_sound_speed_km_per_s": 2.43, "debye_temperature_K": 280, "minimum_lattice_thermal_conductivity_W_per_m_K": 0.74}, "ground_state": {"method": "r²SCAN", "program": "dft", "energy_above_hull_meV_per_atom": 0, "magnetic_order": "none"}, "notes_on_the_results": {"notes": ["The crystal is so anisotropic that its polycrystal's shear modulus, and what follows from that, is only a rough guide."]}, "run_times": {"this_property": ["r²SCAN relaxation in a fixed cell for the elastic constants, 4 runs (12 atoms, 108 k-points): from 12 s (6 steps) to 21 s (7 steps) on 16 vCPUs (AMD EPYC), summing to 69 s.", "r²SCAN relaxation in a fixed cell for the elastic constants (12 atoms, 108 k-points, 1 step): 11 s on 4 vCPUs (AMD EPYC).", "Together these used 19 vCPU-minutes."]}}